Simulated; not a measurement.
{"formula": "AgCu2VSe4", "space_group": "P-42m", "property": "effective masses", "method": {"name": "r²SCAN without spin–orbit coupling or phonons, as the bare bands' conductivity masses, averaged over each edge's carriers at 300 K", "program": "The DFT code and BoltzTraP2 26.3.1"}, "notes": ["A carrier's mass is the harmonic mean over directions.", "The distance to the next band is the least at one k-point, among the states within 0.1 eV of the edge.", "Spin–orbit coupling splits a degenerate valence top, and can make the holes' density-of-states mass lighter.", "The remaining notes are on the crystal's structure and ground state.", "r²SCAN puts Cu's and Ag's filled d levels too high, so such a compound's gap is typically 0.6 to 1.1 eV too narrow, and can close."], "caution": "Some of these results are doubtful; see the notes after them.", "structure": {"cell": {"a": 5.614, "c": 6.082}, "sites": [["Ag", "1a", 0, 0, 0], ["Cu", "2f", 0.5, 0, 0.5], ["V", "1c", 0, 0, 0.5], ["Se", "4n", 0.2466, 0.2466, 0.2834]], "relaxed_in": "r²SCAN", "starting_structure": "a calculated one, made by putting other elements into a structure from the Materials Project or the Crystallography Open Database and relaxing it with the learned potential PET-OMat"}, "values": {"electron_mass_mₑ": 3.0, "electron_masses_by_direction_mₑ": {"in the ab plane": 2.2, "along c": 7.9}, "electron_density_of_states_mass_mₑ": 3.3, "effective_density_of_conduction_states_at_300_K_per_cm3": 1.5e+20, "conduction_bottom_at": "Z", "distance_to_the_next_conduction_band_eV": 0.09, "hole_mass_mₑ": 0.76, "hole_masses_by_direction_mₑ": {"in the ab plane": 1.0, "along c": 0.5}, "hole_density_of_states_mass_mₑ": 1.5, "effective_density_of_valence_states_at_300_K_per_cm3": 4.7e+19, "valence_top_at": "A", "distance_to_the_next_valence_band_eV": 0.0}, "ground_state": {"method": "r²SCAN", "program": "dft", "energy_above_hull_meV_per_atom": 0, "magnetic_order": "none"}, "notes_on_the_results": {"notes": ["Two bands meet at the valence top.", "The gap of these bands, 0.86 eV, is well under HSE06's with spin–orbit coupling, 1.60, so their edges may be other states than the real ones, or have other shapes."], "on_the_method": {"known_error": "These bands' gap is far from HSE06's, which our tests don't cover, and a light band's mass can then be off by a factor of two or more."}}, "run_times": {"this_property": ["r²SCAN single point with band energies, 2 runs (8 atoms, 108 k-points): 18 s (bands at 50 k-points) and 23 s (bands at 39 k-points) on 4 vCPUs (AMD EPYC).", "r²SCAN single point with band energies, 4 runs (8 atoms, 108 k-points): from 13 s (bands at 206 k-points) to 20 s (bands at 320 k-points) on 16 vCPUs (AMD EPYC), summing to 70 s.", "BoltzTraP2, band interpolation and Boltzmann transport (8 atoms, 6 bands, 505 irreducible k-points): 14 s on 4 vCPUs (Intel Xeon).", "Together these used 22 vCPU-minutes."]}}